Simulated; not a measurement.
{"material": "SnSe₂ on WSe₂", "family": "stacked monolayers of unlike semiconductors", "design": {"first": "WSe2", "second": "SnSe2"}, "what": "The band offsets of one monolayer on another. The barrier for an electron is the second sheet's conduction edge less the first's, and for a hole the first's valence edge less the second's. Where a sheet's two faces are of different elements, the one named last faces the other sheet. A polar sheet's free structure may be given either way up. No sheet's stability was tested. Structures are Cartesian, in Å.", "method": "Each free sheet is relaxed in r²SCAN+rVV10 within its structure type, after a rough relaxation in PBEsol. Its band edges against the vacuum are HSE06's, with r²SCAN's shift by spin–orbit coupling. A slightly strained common cell, relaxed in r²SCAN+rVV10, adds the dipole that joining makes. It stands for a twisted or incommensurate stack, on which the spacing and binding depend. The sheets' mixing of states and screening of each other are left out, as are excitons, and an alloy is one ordered cell. All is in VASP, without spin polarisation.", "check_against_measurements": {"summary": "No barrier for electrons was scored against a measurement in this family. Five between dichalcogenides of Mo, W or Pt were missed by 0.07 eV on average (Baranowski 2017, Li 2021, Catanzaro 2023, Zhao 2024, Zhang 2025). The one that was found for another sheet, from MoS₂ into BN, is converted from two measurements for holes that disagree (Xing 2020, Huberich 2026), and the calculation is 1.3 eV under their mean. The barrier for holes failed its check, mostly through doubtful measurements that it missed by up to 2.8 eV, as from WSe₂ into SnS₂ (Zribi 2019). It was 0.4 to 0.5 eV too small into BN from three dichalcogenides (Ulstrup 2019, Sushko 2020, Magorrian 2022), and 0.4 too large from MoSe₂ into PbI₂ (Xiao 2020). From WS₂ into GaS it is 0.97 eV, against 0.58 for stoichiometric GaS and 0.92 for a sulphur-poor film (Lu 2021). The least change below is a guess from those misses. No binding energy was checked.", "properties": {"barrier for electrons": {"bar": "unchecked", "least_change_taken_as_resolved": "0.6 eV"}}, "failed": {"barrier for holes": "an error in a change of 1.12 eV, against a bar of 0.35 and 1.07 for predicting no change, mostly through three doubtful measurements among nine"}}, "first": {"name": "WSe2", "formula": "WSe2", "structure_type": "trigonal prisms, like MoS₂", "edges_against_the_facing_vacuum_eV": {"r2SCAN": {"valence": -5.308, "conduction": -3.622}, "HSE06": {"valence": -5.493, "conduction": -3.472}, "HSE06_with_spin_orbit_shift": {"valence": -5.248, "conduction": -3.527}}, "edges_in_this_cell's_zone": ["K", "K"], "gap_eV": 1.72, "least_direct_gap_eV": 1.72, "vacuum_rise_from_far_to_facing_side_eV": -0.0, "before_relaxing": {"symbols": ["Se", "W", "Se"], "cell": [[3.3667, 0.0, 0.0], [-1.68335, 2.915648, 0.0], [0.0, 0.0, 17.362545]], "positions": [[-0.0, 1.943765, 7.0], [0.0, 0.0, 8.681272], [-0.0, 1.943765, 10.362545]]}, "relaxed": {"symbols": ["Se", "W", "Se"], "cell": [[3.304491, 0.0, 0.0], [-1.652245, 2.861773, 0.0], [0.0, 0.0, 17.333978]], "positions": [[-0.0, 1.907849, 7.0], [-0.0, 0.0, 8.666989], [-0.0, 1.907849, 10.333978]]}}, "second": {"name": "SnSe2", "formula": "SnSe2", "structure_type": "octahedra, like CdI₂", "edges_against_the_facing_vacuum_eV": {"r2SCAN": {"valence": -6.34, "conduction": -5.214}, "HSE06": {"valence": -6.574, "conduction": -5.08}, "HSE06_with_spin_orbit_shift": {"valence": -6.52, "conduction": -5.068}}, "edges_in_this_cell's_zone": ["Γ", "M"], "gap_eV": 1.452, "least_direct_gap_eV": 1.83, "vacuum_rise_from_far_to_facing_side_eV": -0.0, "before_relaxing": {"symbols": ["Se", "Sn", "Se"], "cell": [[3.7037, 0.0, 0.0], [-1.85185, 3.207498, 0.0], [0.0, 0.0, 16.922763]], "positions": [[-0.0, 2.138332, 7.0], [0.0, 0.0, 8.461381], [1.85185, 1.069166, 9.922763]]}, "relaxed": {"symbols": ["Se", "Sn", "Se"], "cell": [[3.819432, 0.0, 0.0], [-1.909716, 3.307725, 0.0], [0.0, 0.0, 17.158352]], "positions": [[-0.0, 2.20515, 7.0], [-0.0, 0.0, 8.579176], [1.909716, 1.102575, 10.158352]]}}, "alignment": "type II, with electrons in SnSe₂ and holes in WSe₂, 0.23 eV apart", "barriers_from_first_into_second_eV": {"electron": -1.494, "hole": 1.225}, "stack": {"principal_strains": [[0.0005, 0.0005], [-0.0005, -0.0005]], "spacing_A": 3.557, "rigid_binding_meV_per_A2": 14.98, "rise_of_second_sheet_by_the_dipole_eV": 0.047, "before_relaxing": {"symbols": ["Se", "W", "Se", "Se", "W", "Se", "Se", "W", "Se", "Se", "W", "Se", "Se", "Sn", "Se", "Se", "Sn", "Se", "Se", "Sn", "Se"], "cell": [[6.612217, 0.0, 0.0], [-3.306108, 5.726348, 0.0], [0.0, 0.0, 23.76833]], "positions": [[-0.0, 1.908783, 7.0], [0.0, 0.0, 8.666989], [-0.0, 1.908783, 10.333978], [-1.653054, 4.771957, 7.0], [-1.653054, 2.863174, 8.666989], [-1.653054, 4.771957, 10.333978], [3.306108, 1.908783, 7.0], [3.306108, 0.0, 8.666989], [3.306108, 1.908783, 10.333978], [1.653054, 4.771957, 7.0], [1.653055, 2.863174, 8.666989], [1.653054, 4.771957, 10.333978], [1.412036, 2.078783, 16.76833], [0.31, 3.987565, 15.189154], [-0.792036, 2.078783, 13.609978], [4.718145, 0.17, 16.76833], [3.616109, 2.078783, 15.189154], [2.514072, 0.17, 13.609978], [-1.894072, 3.987565, 16.76833], [0.31, 0.17, 15.189154], [2.514073, 3.987565, 13.609978]]}, "relaxed": {"symbols": ["Se", "W", "Se", "Se", "W", "Se", "Se", "W", "Se", "Se", "W", "Se", "Se", "Sn", "Se", "Se", "Sn", "Se", "Se", "Sn", "Se"], "cell": [[6.612217, 0.0, 0.0], [-3.306108, 5.726348, 0.0], [0.0, 0.0, 24.05421]], "positions": [[3.9e-05, 1.90872, 7.0], [-0.000177, -0.000266, 8.666706], [0.002392, 1.90841, 10.331873], [-1.65327, 4.771818, 7.000391], [-1.652951, 2.862634, 8.667001], [-1.653905, 4.770345, 10.335978], [3.306028, 1.90881, 7.000442], [3.305265, 0.000303, 8.667203], [3.306477, 1.908998, 10.337564], [1.652839, 4.77205, 7.000235], [1.653544, 2.863591, 8.666654], [1.650824, 4.773616, 10.334448], [1.411584, 2.078849, 17.053289], [0.309849, 3.98769, 15.474149], [-0.794726, 2.079245, 13.893635], [4.718437, 0.16966, 17.053744], [3.61654, 2.078888, 15.473116], [2.515526, 0.171063, 13.890689], [-1.893947, 3.988427, 17.05421], [0.310242, 0.169547, 15.474285], [2.516042, 3.985954, 13.891766]]}}, "run_times": ["r²SCAN+rVV10 relaxation of a free sheet in VASP, on 10×10 k-points (3 atoms): 314 s on 16 vCPUs (Intel Xeon).", "r²SCAN and HSE06 bands of a free sheet in VASP, on 18×18 k-points (3 atoms): 209 s on 16 vCPUs (Intel Xeon).", "r²SCAN bands of a free sheet with spin–orbit coupling in VASP, on 36×36 k-points (3 atoms): 575 s on 16 vCPUs (AMD EPYC).", "r²SCAN+rVV10 relaxation of a free sheet in VASP, on 8×8 k-points (3 atoms): 211 s on 16 vCPUs (AMD EPYC).", "r²SCAN and HSE06 bands of a free sheet in VASP, on 12×12 k-points (3 atoms): 139 s on 16 vCPUs (Intel Xeon).", "r²SCAN bands of a free sheet with spin–orbit coupling in VASP, on 24×24 k-points (3 atoms): 206 s on 16 vCPUs (AMD EPYC).", "r²SCAN+rVV10 search for the stack's spacing in VASP, on 4×4 k-points (21 atoms): 757 s on 16 vCPUs (Intel Xeon).", "r²SCAN+rVV10 relaxation of the stack in VASP, on 4×4 k-points (21 atoms): 1,137 s on 16 vCPUs (Intel Xeon).", "r²SCAN+rVV10 energy and dipole of the stack in VASP, on 4×4 k-points (21 atoms): 164 s on 16 vCPUs (AMD EPYC).", "r²SCAN+rVV10 energy and dipole of the stack's lower sheet in VASP, on 4×4 k-points (12 atoms): 488 s on 16 vCPUs (Intel Xeon).", "r²SCAN+rVV10 energy and dipole of the stack's upper sheet in VASP, on 4×4 k-points (9 atoms): 106 s on 16 vCPUs (AMD EPYC)."]}